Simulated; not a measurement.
{"material": "amorphous SiO₂/largely crystalline HfO₂ with an oxide layer of 75% Lu and 25% Sn", "family": "dipole layers between amorphous silica and largely crystalline hafnia", "design": {"dopant": "Sn", "codopant": "Lu", "share": 75}, "added_cations_1e14_per_cm2": {"Lu": 5.44, "Sn": 1.81}, "method": "Learned potentials made this structure. NEP89 quenched the two films, and PET-MAD relaxed them, and then, with every mass set to 25 u, melted the middle of the stack at 5000 K, held it at 3200 K for 4.5 ps, cooled it to 1400 K in 9 ps and then to 100 K, and relaxed it. r²SCAN at 500 eV (PAW, Γ point, dipole correction) then relaxed it for up to 12 steps, towards 0.12 eV/Å. Atoms tagged 0 stayed where the potentials put them, and those tagged 2 moved as one body. The undoped stacks' and crystalline oxides' values were calculated beforehand in the DFT code, with the same PAW files. A threshold shift is the vacuum step of a blank, which is the same stack with a layer of HfO₂, less this stack's.", "check_against_measurements": "This method missed its check: for six elements, differences between mean shifts were 0.32 V off, where 0.25 was allowed and predicting no change gives 0.44. That supports a large change's direction, and not its size. The other quantities are unchecked. No measured shift was compared for Lu. No measured shift was compared for Sn.", "limits": "There is no silicon channel, gate metal or fixed charge, and the layer was put at the interface by hand. The potentials have no explicit long-range electrostatics. PET-MAD's energies favour large dipoles more than r²SCAN's do, so it probably exaggerates differences between layers. The slab's free faces can set its gap. The melt's height is fixed by an assumed volume for each oxide, which the added thickness mostly repeats.", "note": "This is one small glass. Its step scatters from glass to glass by 0.6 to 1.2 V, depending on the layer, so only the mean of many is a prediction. A state's shares are as the DFT code divides it among the atoms, and another division would give other shares.", "zero_of_the_shifts": "The blank only adds HfO₂ to HfO₂, which should shift nothing, yet its vacuum step lies 0.26 ± 0.05 V from that of the stack with no layer, for an unknown cause. So the zero of these shifts is unsure by about that much, and those from the blank were mostly more negative than the measured ones.", "threshold_shift_of_all_cells_V": {"mean": -0.332, "standard_error": 0.072, "cells": 120, "mean_from_the_stack_with_no_layer": -0.061}, "r2SCAN": {"vacuum_step_hafnia_less_silica_eV": -1.14, "slab_gap_eV": 2.273, "highest_filled_state_shares": {"O": 0.95, "Si": 0.0, "Hf": 0.05, "Lu": 0.0, "Sn": 0.0}, "lowest_empty_state_shares": {"O": 0.55, "Si": 0.04, "Hf": 0.01, "Lu": 0.04, "Sn": 0.36}, "threshold_shift_V": 0.086, "largest_force_left_eV_per_angstrom": 0.907, "dopants": {"Lu": {"effective_coordination_number": 4.88, "oxygen_bond_angstrom": 2.19, "share_of_its_oxygens_on_Si": 0.5, "share_of_its_oxygens_on_Hf": 0.57}, "Sn": {"effective_coordination_number": 4.32, "oxygen_bond_angstrom": 2.01, "share_of_its_oxygens_on_Si": 0.5, "share_of_its_oxygens_on_Hf": 0.5}}, "Si_O_Si_bridges": 39, "oxygens_on_one_Si": 18, "O_O_bonds": 0}, "structure_from_the_learned_potentials": {"cell_angstrom": [10.5, 10.5, 29.0], "elements": "O Si O O O Si Si Si Si O O Si O O Si O O Si O O O Si O O O O O Si Si Si O O O O O Si O Si O Si O O O Si Si O O O Si Si O O Si O Si O O O O O O Si O O Si O O O O O O Si Hf O O Hf O Hf O Hf O O Hf O Hf O O O O O Hf Hf Hf O O Hf O O O Hf O Hf O Hf O O O O Hf Hf Hf Hf O Hf O O O Hf O O O O O Hf O Hf O O O O Hf O O O O Hf O O O O O Hf O O Lu O O O O O Sn O O Sn O O O Lu O Lu O Lu Lu O Lu", "tags": "000101101000011110101101111000110100010111000001100111101000011001010111222211211122221111112221221122221111221112222112212122111112211121222211111111111111111111111", "positions_angstrom": [[9.705, 2.914, 5.257], [5.353, 4.503, 6.667], [2.316, 9.972, 5.781], [6.348, 3.928, 10.64], [0.91, 6.389, 7.597], [1.702, 8.558, 14.229], [4.866, 2.631, 14.014], [0.956, 6.766, 5.998], [2.357, 7.319, 11.596], [6.154, 0.969, 7.863], [7.594, 1.298, 5.695], [10.492, 2.656, 8.407], [0.578, 3.699, 7.311], [7.904, 8.788, 9.903], [4.218, 2.093, 11.332], [1.678, 7.255, 10.104], [2.246, 10.083, 10.053], [9.18, 1.547, 6.033], [5.343, 2.468, 12.45], [6.654, 5.392, 6.288], [0.851, 4.716, 11.8], [3.612, 9.852, 10.875], [1.204, 1.643, 8.785], [3.492, 8.471, 11.687], [7.586, 0.403, 17.917], [5.115, 4.181, 14.466], [0.302, 2.11, 14.247], [7.882, 5.614, 7.293], [3.874, 9.891, 6.318], [2.011, 6.292, 8.783], [1.284, 7.648, 12.827], [6.327, 6.464, 9.799], [5.508, 2.968, 6.15], [3.101, 5.874, 11.825], [10.183, 0.298, 5.684], [0.75, 9.684, 6.247], [4.953, 0.424, 5.615], [7.814, 7.2, 9.636], [9.308, 1.839, 7.632], [2.27, 4.586, 11.116], [10.149, 10.294, 10.155], [3.069, 3.218, 11.35], [0.666, 5.363, 5.175], [6.073, 1.426, 6.297], [3.725, 6.947, 6.48], [9.153, 5.271, 6.449], [5.13, 4.514, 8.288], [2.224, 4.851, 9.487], [9.542, 3.071, 14.009], [10.303, 4.247, 5.99], [4.221, 5.457, 6.023], [9.87, 3.267, 9.711], [0.952, 0.072, 9.235], [8.814, 9.436, 12.291], [6.28, 4.879, 9.396], [3.804, 10.355, 7.882], [8.963, 3.333, 12.524], [2.442, 7.147, 5.544], [4.506, 8.368, 6.243], [0.769, 9.697, 7.88], [0.193, 8.203, 5.781], [7.846, 9.074, 13.539], [7.783, 0.801, 10.684], [7.91, 7.113, 7.944], [4.909, 0.551, 8.832], [4.958, 9.859, 9.958], [7.689, 4.542, 8.515], [4.574, 1.857, 9.749], [3.37, 6.848, 8.076], [3.739, 0.614, 11.89], [8.808, 6.427, 10.657], [8.644, 9.972, 10.743], [0.833, 6.571, 23.387], [0.825, 2.569, 21.819], [0.833, 5.094, 22.003], [4.331, 1.317, 23.399], [4.442, 4.06, 18.238], [7.861, 7.794, 16.121], [2.583, 5.42, 23.819], [0.698, 2.502, 19.419], [6.352, 9.077, 20.078], [5.414, 6.824, 13.862], [6.08, 3.98, 22.293], [6.083, 0.169, 23.825], [0.829, 1.314, 23.399], [7.829, 10.348, 22.004], [6.02, 3.33, 20.242], [2.442, 1.423, 19.682], [4.354, 5.932, 16.694], [3.804, 9.105, 18.553], [2.575, 0.057, 18.111], [4.21, 2.614, 19.618], [7.832, 6.57, 23.389], [4.328, 7.818, 21.811], [0.831, 10.349, 21.997], [2.68, 4.603, 17.177], [2.58, 2.611, 23.773], [7.826, 2.57, 21.813], [1.84, 6.32, 18.158], [5.674, 9.688, 18.332], [6.084, 7.86, 23.767], [7.83, 1.319, 23.397], [4.332, 10.345, 22.01], [2.581, 3.979, 22.297], [9.347, 9.336, 20.199], [3.095, 0.112, 16.21], [9.273, 1.823, 19.579], [4.795, 1.043, 18.584], [6.081, 9.232, 22.295], [9.58, 9.235, 22.283], [1.968, 1.48, 15.115], [0.409, 7.654, 17.383], [2.41, 2.688, 16.722], [4.332, 6.565, 23.394], [2.575, 7.863, 23.764], [9.574, 2.615, 23.775], [7.827, 7.82, 21.804], [9.475, 10.443, 18.608], [8.458, 2.619, 15.171], [9.582, 5.425, 23.817], [4.33, 5.094, 22.004], [2.266, 5.152, 15.309], [9.582, 7.866, 23.754], [6.11, 5.361, 17.634], [4.328, 2.566, 21.814], [2.58, 9.231, 22.289], [2.355, 3.989, 20.104], [9.99, 6.838, 19.214], [0.983, 9.296, 18.333], [7.466, 3.578, 17.657], [7.882, 3.431, 19.59], [9.582, 0.171, 23.815], [6.081, 5.419, 23.817], [7.304, 5.477, 19.321], [5.987, 9.457, 16.247], [0.787, 5.537, 19.72], [2.576, 0.168, 23.818], [5.537, 1.46, 14.913], [7.831, 5.098, 22.002], [0.833, 7.82, 21.8], [6.078, 2.611, 23.768], [9.579, 3.982, 22.298], [0.547, 4.14, 18.102], [0.535, 1.165, 17.907], [4.642, 9.779, 14.628], [9.837, 4.641, 14.456], [6.625, 7.439, 17.783], [7.165, 5.636, 15.907], [3.228, 8.026, 14.591], [9.762, 4.189, 20.226], [3.876, 6.082, 14.744], [6.325, 9.545, 13.373], [9.022, 8.739, 17.524], [6.803, 5.409, 13.682], [8.37, 9.687, 15.0], [3.281, 2.33, 14.012], [1.882, 10.137, 13.992], [7.355, 0.875, 15.866], [9.401, 6.525, 16.562], [9.09, 4.46, 16.436], [0.777, 8.155, 15.474], [9.69, 5.661, 12.432], [8.128, 2.801, 10.688], [8.082, 7.476, 13.975], [7.955, 7.587, 19.619]]}, "structure_after_r2SCAN": {"cell_angstrom": [10.5, 10.5, 29.0], "elements": "O Si O O O Si Si Si Si O O Si O O Si O O Si O O O Si O O O O O Si Si Si O O O O O Si O Si O Si O O O Si Si O O O Si Si O O Si O Si O O O O O O Si O O Si O O O O O O Si Hf O O Hf O Hf O Hf O O Hf O Hf O O O O O Hf Hf Hf O O Hf O O O Hf O Hf O Hf O O O O Hf Hf Hf Hf O Hf O O O Hf O O O O O Hf O Hf O O O O Hf O O O O Hf O O O O O Hf O O Lu O O O O O Sn O O Sn O O O Lu O Lu O Lu Lu O Lu", "tags": "000101101000011110101101111000110100010111000001100111101000011001010111222211211122221111112221221122221111221112222112212122111112211121222211111111111111111111111", "positions_angstrom": [[9.705, 2.914, 5.257], [5.353, 4.503, 6.667], [2.316, 9.972, 5.781], [6.317, 4.239, 10.746], [0.91, 6.389, 7.597], [1.642, 8.608, 14.047], [5.053, 2.447, 13.743], [0.956, 6.766, 5.998], [2.353, 7.327, 11.498], [6.154, 0.969, 7.863], [7.594, 1.298, 5.695], [10.492, 2.656, 8.407], [0.578, 3.699, 7.311], [7.83, 8.958, 9.709], [4.054, 2.062, 11.235], [1.627, 7.268, 10.061], [2.251, 10.026, 9.999], [9.18, 1.547, 6.033], [5.372, 2.341, 12.156], [6.654, 5.392, 6.288], [0.68, 4.834, 11.736], [3.609, 9.83, 10.819], [1.204, 1.643, 8.785], [3.516, 8.423, 11.593], [7.52, 0.437, 17.612], [5.566, 3.89, 14.22], [0.25, 2.276, 13.624], [7.882, 5.614, 7.293], [3.874, 9.891, 6.318], [2.011, 6.292, 8.783], [1.187, 7.688, 12.644], [6.268, 6.619, 9.698], [5.508, 2.968, 6.15], [2.995, 5.857, 11.861], [10.183, 0.298, 5.684], [0.75, 9.684, 6.247], [4.953, 0.424, 5.615], [7.756, 7.348, 9.569], [9.308, 1.839, 7.632], [2.121, 4.566, 11.12], [10.18, 10.294, 10.145], [2.903, 3.185, 11.375], [0.666, 5.363, 5.175], [6.073, 1.426, 6.297], [3.725, 6.947, 6.48], [9.153, 5.271, 6.449], [5.13, 4.514, 8.288], [2.206, 4.861, 9.51], [9.512, 3.27, 13.804], [10.303, 4.247, 5.99], [4.221, 5.457, 6.023], [9.883, 3.247, 9.741], [0.964, 0.076, 9.208], [8.763, 9.251, 12.079], [6.241, 5.019, 9.377], [3.804, 10.355, 7.882], [8.316, 3.846, 12.648], [2.442, 7.147, 5.544], [4.506, 8.368, 6.243], [0.769, 9.697, 7.88], [0.193, 8.203, 5.781], [7.705, 8.787, 13.202], [7.905, 0.927, 10.73], [7.91, 7.113, 7.944], [4.909, 0.551, 8.832], [5.004, 9.899, 9.984], [7.689, 4.542, 8.515], [4.442, 1.872, 9.668], [3.37, 6.848, 8.076], [3.621, 0.586, 11.852], [8.744, 6.632, 10.642], [8.646, 10.029, 10.628], [0.679, 6.505, 23.06], [0.67, 2.503, 21.492], [0.678, 5.028, 21.676], [4.177, 1.251, 23.073], [4.283, 4.101, 17.907], [7.777, 7.689, 15.915], [2.428, 5.354, 23.493], [0.577, 2.472, 19.113], [6.205, 9.034, 19.709], [5.408, 6.403, 13.198], [5.926, 3.914, 21.966], [5.929, 0.102, 23.499], [0.675, 1.248, 23.072], [7.675, 10.281, 21.678], [5.864, 3.305, 19.89], [2.316, 1.402, 19.314], [4.367, 5.792, 16.128], [3.717, 9.121, 18.045], [2.474, 0.086, 17.729], [4.046, 2.636, 19.322], [7.677, 6.504, 23.063], [4.173, 7.752, 21.485], [0.677, 10.283, 21.671], [2.599, 4.642, 16.771], [2.425, 2.544, 23.447], [7.672, 2.504, 21.487], [1.748, 6.272, 17.838], [5.575, 9.779, 18.029], [5.929, 7.794, 23.44], [7.676, 1.252, 23.071], [4.178, 10.279, 21.684], [2.427, 3.912, 21.971], [9.203, 9.252, 19.879], [2.99, 0.21, 15.801], [9.18, 1.753, 19.317], [4.649, 1.082, 18.242], [5.926, 9.166, 21.968], [9.426, 9.168, 21.957], [1.878, 1.569, 14.696], [0.322, 7.648, 17.189], [2.185, 2.759, 16.287], [4.177, 6.499, 23.068], [2.42, 7.797, 23.438], [9.419, 2.548, 23.449], [7.672, 7.754, 21.478], [9.394, 10.411, 18.355], [8.594, 2.637, 14.995], [9.428, 5.359, 23.49], [4.176, 5.028, 21.677], [2.21, 5.161, 14.861], [9.427, 7.799, 23.428], [6.035, 5.211, 17.33], [4.173, 2.5, 21.488], [2.425, 9.165, 21.963], [2.222, 3.942, 19.774], [9.889, 6.801, 18.928], [0.889, 9.319, 18.078], [7.382, 3.524, 17.347], [7.751, 3.334, 19.317], [9.428, 0.104, 23.488], [5.927, 5.352, 23.491], [7.214, 5.374, 19.007], [6.022, 9.381, 15.989], [0.674, 5.497, 19.454], [2.422, 0.102, 23.492], [5.732, 1.241, 14.559], [7.676, 5.031, 21.675], [0.679, 7.753, 21.474], [5.924, 2.545, 23.442], [9.425, 3.916, 21.972], [0.44, 4.123, 17.779], [0.4, 1.169, 17.551], [4.654, 9.772, 14.453], [9.878, 4.776, 14.315], [6.547, 7.26, 17.444], [7.162, 5.556, 15.543], [3.21, 8.052, 14.25], [9.638, 4.143, 19.878], [3.789, 6.075, 14.221], [6.183, 9.183, 13.07], [8.909, 8.729, 17.225], [6.908, 5.176, 13.581], [8.291, 9.364, 14.639], [3.456, 2.317, 13.882], [1.61, 10.167, 13.726], [7.532, 0.734, 15.551], [9.352, 6.497, 16.314], [9.135, 4.429, 16.34], [0.784, 8.095, 15.278], [9.859, 6.206, 12.392], [8.03, 2.97, 10.583], [8.013, 7.112, 13.537], [7.814, 7.518, 19.325]]}, "run_times": ["melt and quench of 2 cells with the learned potential PET-MAD, 64 runs (165 atoms): 3,863 to 7,156 s each on 4 vCPUs (AMD EPYC).", "r²SCAN relaxation, 128 runs (165 atoms): 141 to 1,082 s each on 16 vCPUs (AMD EPYC, Intel Xeon).", "HSE06 single point, 4 runs (165 atoms): 471 to 678 s each on 16 vCPUs (AMD EPYC)."]}